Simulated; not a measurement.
{"formula": "ZrRhPtGa", "space_group": "I-4m2", "property": "Bader charges", "method": {"name": "r²SCAN, with Bader's analysis of the density", "program": "our DFT code", "known_error": "In our tests on over 100 crystals, our DFT code's and VASP's mean charges of an element differed by 0.01 e in the median, and by about 0.3 e at most, in perchlorates, where our DFT code's match a calculation with all the electrons."}, "notes": ["A Bader charge is not an oxidation state: in a salt it's usually smaller, and in an alloy it also counts how the atoms share the space.", "Our own script averages the atoms' charges, and gives any maximum of the density on a bond between two like atoms of a non-metal or metalloid to those atoms.", "Electrons between the atoms, as in an electride, count as an atom's unless the density has a maximum there.", "The values leave out spin–orbit coupling."], "structure": {"cell": {"a": 4.094, "c": 7.607}, "sites": [["Zr", "2a", 0, 0, 0], ["Rh", "2c", 0, 0.5, 0.25], ["Pt", "2d", 0, 0.5, 0.75], ["Ga", "2b", 0, 0, 0.5]], "relaxed_in": "r²SCAN", "starting_structure": "a calculated one from the Alexandria database"}, "values": {"mean_charges_e": {"Zr": 1.74, "Rh": -0.75, "Pt": -1.24, "Ga": 0.25}, "mean_basin_volumes_Å3": {"Zr": 12.2, "Rh": 17.8, "Pt": 20.5, "Ga": 13.3}}, "ground_state": {"method": "r²SCAN", "program": "our DFT code", "energy_above_hull_meV_per_atom": 61, "magnetic_order": "none"}, "run_times": {"this_property": ["Our DFT code, r²SCAN single point with Bader charges (4 atoms, 3,456 k-points): 32 s on 4 vCPUs (AMD EPYC)."]}}